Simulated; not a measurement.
{"formula": "BaYCuCoO5", "space_group": "P4mm", "property": "electronic permittivity and Born charges", "method": {"name": "HSE06 perturbation theory, with the ions held, on the structure from r²SCAN+U (U = 2.3 eV on Co), in its magnetic order", "program": "dft", "known_error": "In our tests of HSE06 on 15 magnetic insulators, beside four in which it gave no value or didn't finish, the electronic permittivity was typically 6% from the measured one, and no crystal's mean error was much over 10%, except in two compounds of Eu, whose values were 20 and 51% too high."}, "notes": ["The indices and the reflectance, at normal incidence, hold well below the gap and above the vibrations, and the polarisability is by Clausius and Mossotti's relation. A single permittivity is a mean over directions, and the single index and the reflectance follow from the mean electronic permittivity. The principal indices are listed lowest first, and the birefringence is their spread.", "Tensors have x along a and y in the plane of a and b, and a Born tensor is that of the atom at its site's listed position, with a row for each direction of the field. An element's sites are numbered in the structure's order.", "The structure's stability wasn't tested in HSE06.", "The remaining notes are on the crystal's structure and ground state.", "r²SCAN binds monovalent Cu in oxides too weakly against divalent Cu and the metal, by about 0.1 eV for each Cu atom in our test against measurement. So it makes Cu₂O unstable against CuO and Cu, though the real one is stable.", "r²SCAN+U can choose the wrong magnetic order, or give one to a crystal that really has none."], "caution": "Some of these results are doubtful; see the notes after them.", "values": {"electronic_permittivity": 5.05, "refractive_index": 2.25, "principal_refractive_indices": [2.16, 2.29, 2.29], "birefringence": 0.13, "reflectance_below_the_gap": 0.148, "electronic_polarisability_Å3_per_formula_unit": 15.6, "electronic_permittivity_tensor": [[5.25, 0, 0], [0, 5.25, 0], [0, 0, 4.66]], "born_charges_e": [{"site": "Ba", "mean": 2.76, "tensor": [[2.78, 0, 0], [0, 2.78, 0], [0, 0, 2.71]]}, {"site": "Y", "mean": 3.99, "tensor": [[3.74, 0, 0], [0, 3.74, 0], [0, 0, 4.49]]}, {"site": "Cu", "mean": 1.99, "tensor": [[2.43, 0, 0], [0, 2.43, 0], [0, 0, 1.09]]}, {"site": "Co", "mean": 2.93, "tensor": [[3.32, 0, 0], [0, 3.32, 0], [0, 0, 2.14]]}, {"site": "O1", "mean": -2.11, "tensor": [[-1.9, 0, 0], [0, -1.9, 0], [0, 0, -2.51]]}, {"site": "O2", "mean": -2.36, "tensor": [[-2.14, 0, 0], [0, -2.84, 0], [0, 0, -2.09]]}, {"site": "O3", "mean": -2.42, "tensor": [[-2.09, 0, 0], [0, -3.31, 0], [0, 0, -1.87]]}]}, "structure": {"cell": {"a": 3.866, "c": 7.622}, "sites": [["Ba", "1a", 0, 0, 0], ["Y", "1a", 0, 0, 0.4782], ["Cu", "1b", 0.5, 0.5, 0.2634], ["Co", "1b", 0.5, 0.5, 0.7228], ["O", "1b", 0.5, 0.5, 0.9567], ["O", "2c", 0.5, 0, 0.2835], ["O", "2c", 0.5, 0, 0.6543]], "relaxed_in": "r²SCAN+U (U = 2.3 eV on Co)", "starting_structure": "a calculated one from the Alexandria database"}, "ground_state": {"method": "r²SCAN+U", "program": "dft", "energy_above_hull_meV_per_atom": 1, "magnetic_order": "antiferromagnetic"}, "notes_on_the_results": {"notes": ["Where the gap without exact exchange is narrow or closed, as it is here, HSE06's electronic permittivity can be far off.", "The remaining notes are on the crystal's structure and ground state.", "One compound that might be among its lowest competing phases, Cu₅Co₁₉O₃₂ (structure by analogy, space group R3m, with 56 atoms in its primitive cell), went uncalculated, so the energy above the hull may be too low.", "The crystal has moments on Cu, which has no U, and in our tests on such compounds the gap in r²SCAN+U was typically a third of HSE06's."]}, "run_times": {"this_property": ["HSE06 single point (18 atoms, 32 k-points, spin-polarised): 3.4 min on 16 vCPUs (AMD EPYC).", "HSE06 DFPT permittivity and Born charges with their ground state (18 atoms, 32 k-points, further k-points of its own for the field's response, spin-polarised): 4.2 min on 32 vCPUs (AMD EPYC).", "Together these used 3.1 vCPU-hours."]}}